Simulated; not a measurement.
{"formula": "ZrSnF6", "space_group": "P2/c", "property": "point defect", "of": {"defect": "Fe on Zr's site"}, "method": {"name": "r²SCAN+rVV10 supercell at one k-point, searched from several starting structures in PBEsol, corrected for its size, and set against HSE06's band edges", "program": "VASP 6.6.1, with our DFT code for the band edges and the permittivity, and pydefect 0.10.1 for the correction", "known_error": "Twenty-nine levels of Ti to Cu, nearly all in tetrahedral semiconductors, were 0.2 eV from measured ones on average, but both in gaps of over 3.5 eV were 0.8 too high; formation energies were 0.5 eV off for Schottky and Frenkel pairs, nearly all in halides, and a like calculation of neutral oxygen vacancies was 0.8 eV off."}, "notes": ["Charges from +4 to −4 were calculated, in a supercell of 96 atoms whose images lie 10.3 Å apart. There, at one mean-value k-point, away from Γ, VASP relaxed 47 defect structures with PBEsol, and then, with r²SCAN+rVV10, the best at each charge that the defect held. A relaxation stops, often at its first step in the second functional, once it is predicted to gain under 4 meV more in the first or 8 meV in the second, and that gain is counted. One that runs out of steps may have up to 50 meV left. The size correction (after Kumagai and Oba) uses a static permittivity of 10 to 26 by axis.", "Only the nearest neighbours are listed, so longer bonds may be left out.", "The remaining notes are on the crystal's structure and ground state.", "The gap of a halide in r²SCAN+rVV10 is typically 25 to 35% too narrow, by our tests."], "caution": "Some of these results are doubtful; see the notes after them.", "values": {"stable_charges": null, "transition_levels": null, "formation_energy_with_fermi_level_at_valence_band_top_eV": null, "formation_energy_with_fermi_level_in_mid_gap_eV": null}, "structure": {"cell": {"a": 6.614, "b": 5.128, "c": 7.319, "beta": 120.01}, "sites": [["Zr", "2e", 0, 0.02, 0.25], ["Sn", "2f", 0.5, 0.5294, 0.25], ["F", "4g", 0.1074, 0.1955, 0.0262], ["F", "4g", 0.2351, 0.3075, 0.4157], ["F", "4g", 0.3083, 0.1689, 0.8099]], "relaxed_in": "r²SCAN+rVV10", "starting_structure": "a measured one from the Crystallography Open Database"}, "ground_state": {"method": "r²SCAN+rVV10", "program": "our DFT code", "energy_above_hull_meV_per_atom": 0, "magnetic_order": "none"}, "notes_on_the_results": {"notes": ["The band edges are HSE06's, by our DFT code, 5.0 eV apart. Aligned by the mean electrostatic potential, HSE06's valence-band top lies 0.45 eV below r²SCAN+rVV10's, and its conduction-band bottom 0.35 eV above r²SCAN+rVV10's, whose gap is 4.23 eV with the supercell's settings. These values leave out spin–orbit coupling, which narrows the ground state's gap by 0.04 eV. Unless it is said below, a deep level stays put while those edges move, so its depth changes by that edge's shift.", "The defect's levels aren't settled, since at a charge of 0 a run didn't finish or didn't settle, and at a charge of +4 the whole cell rearranged. Started from the same rearrangement, the perfect supercell gains nothing that matters in PBEsol, so the rearrangement is the defect's own, and reaches too far for this cell.", "The study goes on without counting those runs of the defect, so none of the numbers below is settled. That leaves no calculated state at a charge of +4, though one there may be stable. It may lie far lower, so any formation energy below may be far too high, and any charge beyond those that were calculated is a guess. As the Fermi level rises through the gap, the defect's charge goes from +3 to −1, then −2, then −4. (+3/−1) isn't settled: at a charge of 0, a state that holds its hole may be missing. Whatever that state's energy, the charges +1 and −1 cross 0.99 eV above the valence-band top and 4.04 eV below the conduction-band bottom, so the acceptor level is at least that deep. The charge of +3 may not be stable at all, since the state at a charge of 0 may lie lower. (−1/−2) lies 2.59 eV above the valence-band top and 2.44 eV below the conduction-band bottom. (−2/−4) lies 4.50 eV above the valence-band top and 0.53 eV below the conduction-band bottom. It takes more than one electron at once (negative U), and there the charge −3 lies 0.26 eV higher.", "At a charge of −2, with four unpaired electrons and 96% of the atoms' spin on one Fe, it has 7 F at 2.10 to 2.28 Å, where Zr had 8 F at 2.04 to 2.27 Å (of which 1 F is now 2.57 Å away). At a charge of −1, with five unpaired electrons and 87% of the atoms' spin on one Fe, it has 7 F at 1.97 to 2.34 Å, where Zr had 8 F at 2.04 to 2.27 Å (of which 1 F is now 2.73 Å away). At a charge of −4, with four unpaired electrons and 95% of the atoms' spin on one Fe, it has 5 F at 1.91 to 2.36 Å, where Zr had 8 F at 2.04 to 2.27 Å (of which 3 F are now 2.40 to 2.59 Å away), and lies 0.3 Å off the site, and one Sn atom has moved 0.9 Å off its site. At a charge of +3, with five unpaired electrons and 87% of the atoms' spin on one Fe, it has 6 F at 1.88 to 2.12 Å, where Zr had 8 F at 2.04 to 2.27 Å (of which 2 F are now 2.87 to 3.93 Å away), and lies 0.5 Å off the site, and one F atom has moved 2.2 Å off its site.", "Formation energy, not settled: 0.94 eV with the Fermi level in mid-gap (−1.01 eV at the valence-band top and −5.07 eV at the conduction-band bottom), under the conditions of growth that favour the defect most, with chemical potentials, counted from the elements at 0 K, of −0.54 eV for Fe and −7.08 eV for Zr, in equilibrium with solid ZrF₄ from the Materials Project, solid FeF₃ from the Materials Project and solid Sn₃F₈ from the Materials Project. Where the energy is below zero, the defect would form until it had moved the Fermi level.", "At a charge of −2 the defect can capture a hole from the valence-band top, which frees 2.59 eV. Its luminescence isn't settled, since its levels aren't, so these numbers are only for information. The atoms then move, by 4.2 amu^½ Å in mass-weighted distance, and give 1.33 eV to phonons, so the emission peaks at 1.27 eV. Of that relaxation, 0.41 eV is the correction for the cell's size, mostly for the ions' polarisation beyond it. The motion and its forces are only those within the cell. By the forces that set off that motion, the phonons' mean energy is 44 meV, and so the Huang–Rhys factor is 30. That makes the band 0.57 eV wide at half its height in the cold, and 0.68 eV at 300 K. The two states' parabolas cross 0.30 eV up, which is the classical barrier to capture without light. Any error in HSE06's gap passes into these energies.", "At a charge of +4, +2, 0 and −4 at least one starting structure didn't settle, or rearranged the whole cell, and is left out. Where Fe has a partly filled d or f shell, its levels are less sure, since r²SCAN misplaces such a shell.", "These further numbers aren't settled. A state at a charge of +4 isn't counted, since the whole cell rearranged. If it is counted, then by r²SCAN+rVV10's own states, at +4, +3, +2, +1, 0, −1, −2, −3 and −4, (0/−1) lies 2.27 eV inside the valence band, (+3/−1) lies 1.12 eV above the valence-band top and the uncounted state at a charge of +4 misses being stable by 1.79 eV. A level so far inside a band says little of the defect, since one of its two states is then far from the lowest at its charge.", "The remaining notes are on the crystal's structure and ground state.", "Only estimates put some other structures of this formula higher, so one may still be lower. They rest partly on a stored DFT result in our DFT code's r²SCAN, shifted by a fit to the scale of our DFT code's r²SCAN+rVV10, and partly on a structure that a learned potential relaxed, and DFT didn't."]}, "run_times": {"this_property": ["Our DFT code, r²SCAN single point (16 atoms, 48 k-points): 8 s on 4 vCPUs (AMD EPYC).", "Our DFT code, r²SCAN single point (16 atoms, 180 k-points): 6 s on 16 vCPUs (AMD EPYC).", "Our DFT code, r²SCAN single point with band energies (16 atoms, 48 k-points, bands at 103 k-points): 12 s on 16 vCPUs (Intel Xeon).", "Our DFT code, r²SCAN single point with band energies, 2 runs (16 atoms, 48 k-points): 11 s (bands at 18 k-points) and 12 s (bands at 33 k-points) on 4 vCPUs (AMD EPYC).", "Our DFT code, HSE06 single point with band energies (16 atoms, 30 k-points, bands at 2 k-points): 53 s on 16 vCPUs (AMD EPYC).", "Our DFT code, r²SCAN single point with band energies (16 atoms, 96 k-points, bands at 4 k-points): 9 s on 4 vCPUs (AMD EPYC).", "Our DFT code, r²SCAN DFPT Γ-point phonons, permittivity and Born charges with their ground state (16 atoms, 48 k-points, further k-points of its own for the field's response): 30 s on 16 vCPUs (AMD EPYC).", "pydefect, finite-size charge corrections, 53 runs: 2 to 4 s each on 4 vCPUs, summing to 2.0 min.", "Its runs, timed or not, include those on the perfect crystal, and any on an element, but not those behind its hull of competing phases."]}}